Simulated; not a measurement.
{"formula": "Sr2Gd2Ge2O", "space_group": "I4/mmm", "property": "optical response and colour of a metal", "method": {"name": "r²SCAN", "program": "dft", "known_error": "In our tests on 21 metals, its reflectance near 633 nm missed the measured one by 4 percentage points in the median, but by 19 to 28 in copper, TiN and AuAl₂, and in an earlier test by 38 in VN."}, "notes": ["The spectrum is that of independent particles, without local fields or spin–orbit coupling. The free electrons' damping isn't calculated, but taken as 0.1 eV. The transitions between bands are smeared by 0.1 eV, and their lifetimes, which would smooth peaks and dips, are left out.", "A reflectance is a flat surface's at normal incidence, and the colour is that of its mirror reflection in daylight. They and ε are means over polarisations. The film is free-standing and has that mean ε, and the sunlight is AM1.5G. The sphere is far smaller than the wavelength, and a value for a range is a mean over photon energy. The dip is the lowest clear local minimum from 390 to 750 nm, and its place is only rough.", "These are the figures of the magnetic order that is given, and can change much with that order. The plasma energy and colour can be far off if the moments are false. r²SCAN misplaces the f levels of Gd, so the transitions from or to them are unreliable.", "The remaining notes are on the crystal's structure and ground state.", "r²SCAN can choose the wrong magnetic order in a metal."], "caution": "Some of these results are doubtful; see the notes after them.", "values": {"unscreened_plasma_energy_of_free_electrons_eV": null, "polarisation_of_plasmon_and_onset": "none, as they are those of the mean ε", "lowest_plasmon_eV": null, "interband_onset_eV": null, "reflectance_percent": {"450 nm": 42, "550 nm": 38, "633 nm": 39, "650 nm": 40}, "permittivity_at_633_nm": {"ε1": 5.4, "ε2": 12}, "dip_in_reflectance": {"wavelength_nm": 580, "reflectance_percent": 34}, "interband_ε2": {"0.5 eV": 6.8, "0.75 eV": 4.6, "1 eV": 8.4, "1.25 eV": 11, "1.5 eV": 13, "2 eV": 11, "3 eV": 8.6, "5 eV": 5.6}, "colour_CIELAB": {"L*": 68, "a*": -2, "b*": -5, "C*": 5}, "sunlight_absorbed_by_an_opaque_piece_percent": 60, "daylight_through_a_10_nm_film_percent": 36, "width_of_hyperbolic_range_eV": 0.0, "absorption_of_a_small_sphere_in_water_um2_per_um3": {"400 to 700 nm": 16, "700 to 1350 nm": 4.6}, "mean_interband_ε2_from_800_to_2500_nm": 8.5}, "structure": {"cell": {"a": 4.7, "c": 16.521}, "sites": [["Sr", "4e", 0, 0, 0.1764], ["Gd", "4c", 0, 0.5, 0], ["Ge", "4e", 0, 0, 0.376], ["O", "2a", 0, 0, 0]], "relaxed_in": "r²SCAN", "starting_structure": "a guess, made by putting other elements into another crystal's structure, and relaxing or resizing it with learned potentials"}, "ground_state": {"method": "r²SCAN", "program": "dft", "energy_above_hull_meV_per_atom": 0, "magnetic_order": "ferromagnetic", "kind_of_order_is_decided_in_this_method": false}, "notes_on_the_results": {"notes": ["In this method it is a semimetal, whose few free carriers depend on how the Fermi level is smeared. Their plasma energy comes out about 1.4 eV (1.6 across c and 0.9 along c), which is too rough to count as a value, and the plasmon gets none either.", "Up to 8 eV, the mean ε₂ of the transitions between bands has local peaks of 14 at 1.6 eV and 14 at 2.5 eV. It is already over 1 at 0.3 eV, the lowest energy that is looked at, so no onset is given.", "At 633 nm, depending on the polarisation, it reflects 38% across c and 41% along c, a contrast of 2 points by the unrounded values.", "Between 0.5 and 5 eV, a small sphere of it in water absorbs with its most prominent peak at 2.04 eV, where its cross-section for each volume is 12 μm² per μm³ and ε is 5.2 + 9.6i for the polarisation that absorbs most. By 5 eV that cross-section has risen further, to 64. The sphere's plasmon needs ε₁ near −3.5 and a small ε₂.", "From 4.51 eV to 5.08 eV, ε₁ is negative for one polarisation and positive for another, and that is the widest of several such stretches. But to count as hyperbolic it has to be larger in size than ε₂ in both, and no such range is 0.05 eV wide. Within that stretch it comes nearest at 4.76 eV, where ε is 0.86 + 6.9i across c and −0.76 + 6.3i along c.", "The remaining notes are on the crystal's structure and ground state.", "The magnetic order is undecided, since the lowest states are too close to rank with confidence."]}, "run_times": {"this_property": ["r²SCAN single point with independent-particle optics (7 atoms, 576 k-points, 138 bands, k·p interpolation between the k-points, spin-polarised): 4.8 min on 4 vCPUs (Intel Xeon)."]}}